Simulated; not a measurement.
{"series": "Ions by the loss of X from Sn(O)X, in the gas", "what_changes": "the ligand X", "about": "These values are gathered from the members' own records, and the series may have further members that aren't given here. A pair of members is compared in the methods that have both. The methods disagree on it if two put it in opposite orders, each by more than any stated margin, and it's otherwise too close to tell if one is within that margin. Signs are counted likewise. A percentage is null where the mean size is within the margin. Agreement between methods doesn't show that they're right.", "quantities": [{"quantity": "the threshold at 0 K of dissociative attachment, with the electron on what is lost, in eV", "methods_and_checks": ["A threshold is the least energy that an electron has to bring for the parts at rest, with no barrier or resonance calculated, and a negative one means that the step gives out energy. Single points in PySCF, in a triple-zeta basis with diffuse functions (quadruple zeta for CCSD(T)), on ωB97X-D3(BJ) structures, with a shared spin–orbit shift and, unless the value is vertical, zero-point energy. A member may never have been made. Each ion has the lowest form that any start reached. Other isomers weren't searched for, and may lie lower. Thresholds of attachment aren't checked against measurements."], "members": [{"member": "e⁻ + Sn(O)H → SnO + H⁻ (X = H)", "ωB97M-V": 0.07, "PBE0-D3(BJ)": 0.3, "r²SCAN-D4": 0.26, "B2GP-PLYP-D3(BJ)": -0.15, "CCSD(T)": -0.13}, {"member": "e⁻ + Sn(O)Me → SnO + CH3⁻ (X = Me)", "ωB97M-V": 0.58, "PBE0-D3(BJ)": 0.8, "r²SCAN-D4": 0.75, "B2GP-PLYP-D3(BJ)": 0.23, "CCSD(T)": 0.34}, {"member": "e⁻ + SnOF → SnO + F⁻ (X = F)", "ωB97M-V": -0.22, "PBE0-D3(BJ)": -0.14, "r²SCAN-D4": -0.13, "B2GP-PLYP-D3(BJ)": -0.61, "CCSD(T)": -0.52}, {"member": "e⁻ + SnOCl → SnO + Cl⁻ (X = Cl)", "ωB97M-V": -1.57, "PBE0-D3(BJ)": -1.42, "r²SCAN-D4": -1.48, "B2GP-PLYP-D3(BJ)": -1.87, "CCSD(T)": -1.86}, {"member": "e⁻ + SnOBr → SnO + Br⁻ (X = Br)", "ωB97M-V": -1.83, "PBE0-D3(BJ)": -1.66, "r²SCAN-D4": -1.73, "B2GP-PLYP-D3(BJ)": -2.1, "CCSD(T)": -2.13}, {"member": "e⁻ + SnOI → SnO + I⁻ (X = I)", "ωB97M-V": -2.17, "PBE0-D3(BJ)": -1.96, "r²SCAN-D4": -2.03, "B2GP-PLYP-D3(BJ)": -2.36, "CCSD(T)": -2.43}, {"member": "e⁻ + SnO(OH) → SnO + OH⁻ (X = OH, hydroxo)", "ωB97M-V": 0.31, "PBE0-D3(BJ)": 0.42, "r²SCAN-D4": 0.38, "B2GP-PLYP-D3(BJ)": -0.07, "CCSD(T)": -0.04}], "agreement": {"margin": 0.05, "all methods": {"on_each_member's_sign": {"agree": 5, "disagree": 2}, "on_each_pair's_order": {"agree": 21, "disagree": 0}}, "PBE0-D3(BJ) against ωB97M-V": {"on_each_member's_sign": {"agree": 7, "disagree": 0}, "on_each_pair's_order": {"agree": 21, "disagree": 0}, "mean_difference": 0.167, "mean_absolute_difference_as_percent_of_the_mean_size": 17.3, "mean_absolute_difference_in_changes_between_members_as_percent_of_their_mean_size": 5.2}, "r²SCAN-D4 against ωB97M-V": {"on_each_member's_sign": {"agree": 7, "disagree": 0}, "on_each_pair's_order": {"agree": 21, "disagree": 0}, "mean_difference": 0.121, "mean_absolute_difference_as_percent_of_the_mean_size": 12.6, "mean_absolute_difference_in_changes_between_members_as_percent_of_their_mean_size": 4.0}, "B2GP-PLYP-D3(BJ) against ωB97M-V": {"on_each_member's_sign": {"agree": 5, "disagree": 2}, "on_each_pair's_order": {"agree": 21, "disagree": 0}, "mean_difference": -0.3, "mean_absolute_difference_as_percent_of_the_mean_size": 31.1, "mean_absolute_difference_in_changes_between_members_as_percent_of_their_mean_size": 7.1}, "CCSD(T) against ωB97M-V": {"on_each_member's_sign": {"agree": 5, "disagree": 1, "too_close_to_tell": 1}, "on_each_pair's_order": {"agree": 21, "disagree": 0}, "mean_difference": -0.277, "mean_absolute_difference_as_percent_of_the_mean_size": 28.7, "mean_absolute_difference_in_changes_between_members_as_percent_of_their_mean_size": 4.3}}}, {"quantity": "the threshold at 0 K of dissociative ionisation, in eV", "methods_and_checks": ["A threshold is the least energy that an electron has to bring for the parts at rest, with no barrier or resonance calculated, and a negative one means that the step gives out energy. Single points in PySCF, in a triple-zeta basis with diffuse functions (quadruple zeta for CCSD(T)), on ωB97X-D3(BJ) structures, with a shared spin–orbit shift and, unless the value is vertical, zero-point energy. A member may never have been made. Each ion has the lowest form that any start reached. Other isomers weren't searched for, and may lie lower. The check that follows covers only the members that are marked as within it. On 16 measured thresholds of dissociative ionisation (of halomethanes, three hydrides and three carbonyls), ωB97M-V is off by a mean of 0.25 eV (2.1%), which passes the limit of 3% that was set beforehand, as do its trends."], "members": [{"member": "e⁻ + Sn(O)H → SnO⁺ + H + 2 e⁻ (X = H)", "ωB97M-V": 10.27, "PBE0-D3(BJ)": 10.3, "r²SCAN-D4": 10.53, "B2GP-PLYP-D3(BJ)": 10.14, "CCSD(T)": 10.38}, {"member": "e⁻ + Sn(O)Me → SnO⁺ + CH3 + 2 e⁻ (X = Me)", "ωB97M-V": 10.07, "PBE0-D3(BJ)": 10.15, "r²SCAN-D4": 10.21, "B2GP-PLYP-D3(BJ)": 9.96, "CCSD(T)": 10.18}, {"member": "e⁻ + SnOF → SnO⁺ + F + 2 e⁻ (X = F)", "ωB97M-V": 12.56, "PBE0-D3(BJ)": 12.5, "r²SCAN-D4": 12.75, "B2GP-PLYP-D3(BJ)": 12.53, "CCSD(T)": 12.61}, {"member": "e⁻ + SnOCl → SnO⁺ + Cl + 2 e⁻ (X = Cl)", "ωB97M-V": 11.45, "PBE0-D3(BJ)": 11.52, "r²SCAN-D4": 11.68, "B2GP-PLYP-D3(BJ)": 11.41, "CCSD(T)": 11.46}, {"member": "e⁻ + SnOBr → SnO⁺ + Br + 2 e⁻ (X = Br)", "ωB97M-V": 10.83, "PBE0-D3(BJ)": 11.02, "r²SCAN-D4": 11.19, "B2GP-PLYP-D3(BJ)": 10.92, "CCSD(T)": 10.92}, {"member": "e⁻ + SnOI → SnO⁺ + I + 2 e⁻ (X = I)", "ωB97M-V": 10.2, "PBE0-D3(BJ)": 10.43, "r²SCAN-D4": 10.57, "B2GP-PLYP-D3(BJ)": 10.33, "CCSD(T)": 10.3}, {"member": "e⁻ + SnO(OH) → SnO⁺ + OH + 2 e⁻ (X = OH, hydroxo)", "ωB97M-V": 11.45, "PBE0-D3(BJ)": 11.42, "r²SCAN-D4": 11.59, "B2GP-PLYP-D3(BJ)": 11.45, "CCSD(T)": 11.53}], "agreement": {"margin": 0.05, "all methods": {"on_each_member's_sign": {"agree": 7, "disagree": 0}, "on_each_pair's_order": {"agree": 19, "disagree": 2}}, "PBE0-D3(BJ) against ωB97M-V": {"on_each_member's_sign": {"agree": 7, "disagree": 0}, "on_each_pair's_order": {"agree": 19, "disagree": 1, "too_close_to_tell": 1}, "mean_difference": 0.0729, "mean_absolute_difference_as_percent_of_the_mean_size": 0.9, "mean_absolute_difference_in_changes_between_members_as_percent_of_their_mean_size": 12.2}, "r²SCAN-D4 against ωB97M-V": {"on_each_member's_sign": {"agree": 7, "disagree": 0}, "on_each_pair's_order": {"agree": 19, "disagree": 0, "too_close_to_tell": 2}, "mean_difference": 0.241, "mean_absolute_difference_as_percent_of_the_mean_size": 2.2, "mean_absolute_difference_in_changes_between_members_as_percent_of_their_mean_size": 10.8}, "B2GP-PLYP-D3(BJ) against ωB97M-V": {"on_each_member's_sign": {"agree": 7, "disagree": 0}, "on_each_pair's_order": {"agree": 19, "disagree": 1, "too_close_to_tell": 1}, "mean_difference": -0.0129, "mean_absolute_difference_as_percent_of_the_mean_size": 0.7, "mean_absolute_difference_in_changes_between_members_as_percent_of_their_mean_size": 10.9}, "CCSD(T) against ωB97M-V": {"on_each_member's_sign": {"agree": 7, "disagree": 0}, "on_each_pair's_order": {"agree": 20, "disagree": 0, "too_close_to_tell": 1}, "mean_difference": 0.0786, "mean_absolute_difference_as_percent_of_the_mean_size": 0.7, "mean_absolute_difference_in_changes_between_members_as_percent_of_their_mean_size": 3.9}}}, {"quantity": "the threshold at 0 K of dissociative attachment, with the electron on what remains, in eV", "methods_and_checks": ["A threshold is the least energy that an electron has to bring for the parts at rest, with no barrier or resonance calculated, and a negative one means that the step gives out energy. Single points in PySCF, in a triple-zeta basis with diffuse functions (quadruple zeta for CCSD(T)), on ωB97X-D3(BJ) structures, with a shared spin–orbit shift and, unless the value is vertical, zero-point energy. A member may never have been made. Each ion has the lowest form that any start reached. Other isomers weren't searched for, and may lie lower. Thresholds of attachment aren't checked against measurements."], "members": [{"member": "e⁻ + Sn(O)H → SnO⁻ + H (X = H)", "ωB97M-V": 0.18, "PBE0-D3(BJ)": 0.15, "r²SCAN-D4": 0.17, "B2GP-PLYP-D3(BJ)": -0.21, "CCSD(T)": -0.02}, {"member": "e⁻ + Sn(O)Me → SnO⁻ + CH3 (X = Me)", "ωB97M-V": -0.02, "PBE0-D3(BJ)": 0.0, "r²SCAN-D4": -0.15, "B2GP-PLYP-D3(BJ)": -0.38, "CCSD(T)": -0.22}, {"member": "e⁻ + SnOF → SnO⁻ + F (X = F)", "ωB97M-V": 2.47, "PBE0-D3(BJ)": 2.35, "r²SCAN-D4": 2.39, "B2GP-PLYP-D3(BJ)": 2.18, "CCSD(T)": 2.21}, {"member": "e⁻ + SnOCl → SnO⁻ + Cl (X = Cl)", "ωB97M-V": 1.36, "PBE0-D3(BJ)": 1.37, "r²SCAN-D4": 1.32, "B2GP-PLYP-D3(BJ)": 1.07, "CCSD(T)": 1.06}, {"member": "e⁻ + SnOBr → SnO⁻ + Br (X = Br)", "ωB97M-V": 0.75, "PBE0-D3(BJ)": 0.87, "r²SCAN-D4": 0.83, "B2GP-PLYP-D3(BJ)": 0.57, "CCSD(T)": 0.52}, {"member": "e⁻ + SnOI → SnO⁻ + I (X = I)", "ωB97M-V": 0.11, "PBE0-D3(BJ)": 0.28, "r²SCAN-D4": 0.21, "B2GP-PLYP-D3(BJ)": -0.01, "CCSD(T)": -0.1}, {"member": "e⁻ + SnO(OH) → SnO⁻ + OH (X = OH, hydroxo)", "ωB97M-V": 1.36, "PBE0-D3(BJ)": 1.27, "r²SCAN-D4": 1.23, "B2GP-PLYP-D3(BJ)": 1.1, "CCSD(T)": 1.13}], "agreement": {"margin": 0.05, "all methods": {"on_each_member's_sign": {"agree": 4, "disagree": 2, "too_close_to_tell": 1}, "on_each_pair's_order": {"agree": 19, "disagree": 2}}, "PBE0-D3(BJ) against ωB97M-V": {"on_each_member's_sign": {"agree": 6, "disagree": 0, "too_close_to_tell": 1}, "on_each_pair's_order": {"agree": 19, "disagree": 1, "too_close_to_tell": 1}, "mean_difference": 0.0114, "mean_absolute_difference_as_percent_of_the_mean_size": 9.0, "mean_absolute_difference_in_changes_between_members_as_percent_of_their_mean_size": 12.0}, "r²SCAN-D4 against ωB97M-V": {"on_each_member's_sign": {"agree": 6, "disagree": 0, "too_close_to_tell": 1}, "on_each_pair's_order": {"agree": 19, "disagree": 0, "too_close_to_tell": 2}, "mean_difference": -0.03, "mean_absolute_difference_as_percent_of_the_mean_size": 9.1, "mean_absolute_difference_in_changes_between_members_as_percent_of_their_mean_size": 10.6}, "B2GP-PLYP-D3(BJ) against ωB97M-V": {"on_each_member's_sign": {"agree": 4, "disagree": 1, "too_close_to_tell": 2}, "on_each_pair's_order": {"agree": 19, "disagree": 1, "too_close_to_tell": 1}, "mean_difference": -0.27, "mean_absolute_difference_as_percent_of_the_mean_size": 30.2, "mean_absolute_difference_in_changes_between_members_as_percent_of_their_mean_size": 10.8}, "CCSD(T) against ωB97M-V": {"on_each_member's_sign": {"agree": 4, "disagree": 1, "too_close_to_tell": 2}, "on_each_pair's_order": {"agree": 20, "disagree": 0, "too_close_to_tell": 1}, "mean_difference": -0.233, "mean_absolute_difference_as_percent_of_the_mean_size": 26.1, "mean_absolute_difference_in_changes_between_members_as_percent_of_their_mean_size": 3.9}}}]}